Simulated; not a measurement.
{"material": "amorphous Bi₆₁Zr₃₁Ba₈ oxide", "family": "optical oxide films and glasses", "design": {"base": "Bi", "second": "Zr", "second_percent": 31, "third": "Ba", "third_percent": 8, "fourth": null, "fourth_percent": 0}, "nominal_atomic_percent": {"Ba": 3.06, "Bi": 23.33, "O": 61.76, "Zr": 11.85}, "method": "The learned potential PET-MAD-S 1.6 cooled 6 melts of about 101 atoms (starting temperature 4000 to 4400 K) at 87 to 96 K/ps, with its pressure corrected to DFT's, to 45% of their starting temperature, and then to 300 K in a few ps. r²SCAN+rVV10 then relaxed each glass's atoms and volume at 0 K. Springs kept the hot anions from pairing. So fast a quench leaves more disorder than a real glass has, and the composition may really crystallise or unmix. VASP then calculated the cells in r²SCAN+rVV10 at one k-point, without spin. A learned potential proposes how the ions follow a strain or a field, and directions in which it slides are pinned. That can leave one cell's modulus a fifth too high. The moduli are Voigt's averages, an upper bound. Neighbours are counted within 1.32 times the cation's usual distance to its three nearest anions, and their means are over the cations. The mean bond length averages each kind of bond's median. The formation energy is from the elements' crystals and molecules, with no correction. The electrons' responses are plain r²SCAN's. The spectrum is of independent electrons on a finer mesh, with the empty bands raised by HSE06's shift. Tauc's line is fitted where α is 30,000 to 200,000 per cm, and no gap is given where it ends well below the cells' lowest transitions. The index is at 633 nm, from ε∞ in a finite field, with that spectrum's dispersion.", "check_against_measurements": {"summary": "Against measurements on dense films and bulk glasses of oxides and oxynitrides, this method's mean error, and its root-mean-square error in a change, were: density 1% low and 5% (45 cases); Young's modulus 18% low and 21% (29 cases); index 1% high and 3% (34 cases); dielectric constant κ 3% low and 37% (76 cases); Tauc gap 13% low and 23% (31 cases, and 1 with no value). Over amorphous materials of all sorts, they were 1% high and 2% for 50 bond lengths, and 1% high and 13% for 53 coordination numbers. No formation energy or thermal conductivity was compared.", "properties": {"density": {"bar": "met", "least_change_taken_as_resolved": "12%"}, "Young's modulus": {"bar": "missed, with an error in a change of 21% (23% among films), against a bar of 11% and 64% for predicting no change", "least_change_taken_as_resolved": "26%"}, "refractive index": {"bar": "missed, with an error in a change of 4.1% among films, against a bar of 3.5% and 19% for predicting no change", "least_change_taken_as_resolved": "7%"}, "dielectric constant κ": {"bar": "missed, with an error in a change of 37% (45% among films), against a bar of 15% and 90% for predicting no change", "least_change_taken_as_resolved": "57%"}, "Tauc gap": {"bar": "missed, with an error in a change of 23%, against a bar of 9% and 39% for predicting no change", "least_change_taken_as_resolved": "26%"}, "mean bond length": {"bar": "missed, with an error in a change of 2.7% among films, against a bar of 2% and 22% for predicting no change", "least_change_taken_as_resolved": "4%"}, "mean coordination number": {"bar": "missed, with an error in a change of 13% (15% among films), against a bar of 10% and 69% for predicting no change", "least_change_taken_as_resolved": "17%"}}}, "known_limit": "In the comparison with measurements, five of nine films with much La or Zr had a calculated κ of 1.6 to 1.8 times the measured one, though two of LaLuO₃ had a third too little. So a rise in κ that comes from adding either may not be real.", "density_g_per_cm3": {"mean": 7.126, "standard_error": 0.187, "cells": 6}, "youngs_modulus_gpa": {"mean": 55.144, "standard_error": 4.897, "cells": 6}, "mean_coordination": {"mean": 5.496, "standard_error": 0.047, "cells": 6}, "mean_bond_length_angstrom": {"mean": 2.272, "standard_error": 0.008, "cells": 6}, "formation_energy_ev_per_atom": {"mean": -2.231, "standard_error": 0.007, "cells": 6}, "neighbours": {"Ba": {"O": {"number": 8.0, "median_distance_angstrom": 2.823}}, "Bi": {"O": {"number": 4.887, "median_distance_angstrom": 2.26}}, "O": {"Ba": {"number": 0.384, "median_distance_angstrom": 2.823}, "Bi": {"number": 1.851, "median_distance_angstrom": 2.26}, "Zr": {"number": 1.165, "median_distance_angstrom": 2.11}}, "Zr": {"O": {"number": 6.069, "median_distance_angstrom": 2.11}}}, "notes_on_the_results": {"remarks": ["Cell 2 gave no response to a field. The electrons didn't reach self-consistency.", "Cell 3 gave no response to a field. The electrons didn't reach self-consistency.", "Cell 4 gave no response to a field. Its Born charges missed their sum rule by over 0.1 e an atom, as a stalled run's can, and it is left out.", "HSE06's highest filled and lowest empty levels at Γ, which may be a defect's, lie 3.57, 3.22, 3.43, 3.52 eV apart in the cells. It puts the six levels on each side of the gap 0.74 eV further apart, on average, than r²SCAN does."]}, "run_times": ["melt and quench on the learned potential PET-MAD-S 1.6 (with VASP's single points, to correct its pressure), 6 runs (97 to 102 atoms): 8,204 to 10,113 s each on 4 vCPUs (AMD EPYC).", "r²SCAN+rVV10 relaxation in VASP, 6 runs (97 to 102 atoms): 480 to 3,542 s each on 16 vCPUs (AMD EPYC, Intel Xeon).", "r²SCAN response to a field in VASP, 2 runs (97 to 102 atoms): 2,500 to 3,489 s each on 16 vCPUs (AMD EPYC, Intel Xeon).", "r²SCAN+rVV10 force constants in VASP (102 atoms): 774 s on 16 vCPUs (AMD EPYC).", "r²SCAN+rVV10 elastic constants in VASP, 6 runs (97 to 102 atoms): 1,030 to 1,699 s each on 16 vCPUs (AMD EPYC, Intel Xeon).", "HSE06 levels in VASP, 4 runs (97 to 102 atoms): 222 to 403 s each on 16 vCPUs (AMD EPYC, Intel Xeon).", "r²SCAN optical spectrum in VASP, 4 runs (97 to 102 atoms): 557 to 1,676 s each on 16 vCPUs (AMD EPYC, Intel Xeon).", "r²SCAN response to a field in VASP, with no result, 2 runs: 3,245 to 5,184 s each on 16 vCPUs (AMD EPYC, Intel Xeon).", "a step, with no result: 3,471 s on 16 vCPUs (AMD EPYC)."]}